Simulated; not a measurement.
{"formula": "CsNaTcF6", "space_group": "P-31c", "property": "magnetic ground state among collinear orders", "method": {"name": "r²SCAN", "program": "dft", "known_error": "On insulators without a U in our tests, it told rightly whether a magnet has a net moment or is an antiferromagnet in 124 of 135, missed measured ordered moments by 0.4 μB on average, and gave an order to 9 of 22 that really have none. Its competing phases and elements may have used any of our builds. Put on one zero, their energies agreed within 0.13 meV per atom in nine of ten, but about one magnetic run in fifty ended in another state."}, "notes": ["The moments are spins alone, and a site's is that within a sphere whose radius is about 0.4 of its atom's shortest bond. That holds only a third to three quarters of a 4d or 5d ion's spin."], "caution": "Some of these results are doubtful; see the notes after them.", "structure": {"cell": {"a": 5.75, "c": 12.678}, "sites": [["Cs", "2b", 0, 0, 0], ["Na", "2c", "1/3", "2/3", 0.25], ["Tc", "2d", "2/3", "1/3", 0.25], ["F", "12i", 0.0467, 0.397, 0.6629]], "relaxed_in": "r²SCAN", "starting_structure": "a calculated one from the Alexandria database"}, "values": {"magnetic_order": "ferromagnetic", "kind_of_order_is_decided_in_this_method": false, "net_moment_μB_per_formula_unit": 3.0, "magnetisation_T": 0.19, "site_moments_μB": {"Tc": 1.74, "F": 0.07}, "list_of_orders": [{"order": "spins opposed in 2/3 of the Tc–Tc pairs at 5.75 Å and 1/3 at 7.16 Å", "energy_meV_per_magnetic_atom": -0.1}, {"order": "spins opposed in 2/3 of the Tc–Tc pairs at 5.75 Å and half at 7.16 Å", "energy_meV_per_magnetic_atom": 0.0}, {"order": "spins opposed in 2/3 of the Tc–Tc pairs at 5.75 Å and 2/3 at 7.16 Å", "energy_meV_per_magnetic_atom": 0.0}, {"order": "spins opposed in none of the Tc–Tc pairs at 5.75 Å and all at 7.16 Å", "energy_meV_per_magnetic_atom": 0.0}, {"order": "parallel spins", "energy_meV_per_magnetic_atom": 0}]}, "ground_state": {"method": "r²SCAN", "program": "dft", "energy_above_hull_meV_per_atom": 27}, "notes_on_the_results": {"notes": ["By their coarse meshes of k-points, the list's energies can be several meV off.", "The lowest orders that were compared lie within 1 meV per magnetic atom of each other, so in this method the crystal would order only below about 10 K, if at all, unless other pairs of spins couple more strongly.", "The magnetic order is undecided, since the lowest states are too close to rank with confidence. One of them has opposed spins and no net moment, and the values are for another.", "This is the lowest state found from seven collinear starts. The list's distances and energies, per Tc, are from rougher runs with fewer k-points, on the structure relaxed from parallel spins. The differences below zero are too small for those runs to tell, and the lowest had no final run. The list leaves out further states, from 0.0 up.", "Without a U, the gap in r²SCAN of a compound with moments on an open d shell can be several times too narrow."]}}